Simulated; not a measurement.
{"formula": "Ag3NSeO3", "space_group": "R3c", "property": "point defect", "of": {"defect": "Ni on Ag's site"}, "method": {"name": "r²SCAN supercell at one k-point, searched from several starting structures in PBEsol, corrected for its size, and set against HSE06's band edges", "program": "VASP 6.6.1, with our DFT code for the band edges and the permittivity, and pydefect 0.10.1 for the correction", "known_error": "Twenty-nine levels of Ti to Cu, nearly all in tetrahedral semiconductors, were 0.2 eV from measured ones on average, but both in gaps of over 3.5 eV were 0.8 too high; formation energies were 0.5 eV off for Schottky and Frenkel pairs, nearly all in halides, and a like calculation of neutral oxygen vacancies was 0.8 eV off."}, "notes": ["Charges from +3 to −1 were calculated, in a supercell of 64 atoms whose images lie 10.5 Å apart. There, at one mean-value k-point, away from Γ, VASP relaxed 30 defect structures with PBEsol, and then, with r²SCAN, the best at each charge that the defect held. A relaxation stops, often at its first step in the second functional, once it is predicted to gain under 4 meV more in the first or 8 meV in the second, and that gain is counted. One that runs out of steps may have up to 50 meV left. The size correction (after Kumagai and Oba) uses a static permittivity of 8.1 to 10.6 by axis.", "Only the nearest neighbours are listed, so longer bonds may be left out.", "The remaining notes are on the crystal's structure and ground state.", "r²SCAN puts Cu's and Ag's filled d levels too high, so such a compound's gap is typically 0.8 to 1.5 eV too narrow, and can close."], "caution": "Some of these results are doubtful; see the notes after them.", "structure": {"cell": {"a": 8.462, "c": 11.555}, "sites": [["Ag", "18b", 0.0609, 0.2614, 0], ["N", "6a", 0, 0, 0.068], ["Se", "6a", 0, 0, 0.2174], ["O", "18b", 0.0733, 0.2086, 0.2726]], "relaxed_in": "r²SCAN", "starting_structure": "a measured one from the Crystallography Open Database"}, "values": {"host_band_gap_eV": 1.85, "stable_charges": [1, 0], "transition_levels": [{"charges": "+1/0", "above_valence_band_eV": 1.37, "below_conduction_band_eV": 0.48}], "formation_energy_with_fermi_level_at_valence_band_top_eV": {"+1": 0.55, "0": 1.92, "-1": 4.27}, "formation_energy_with_fermi_level_in_mid_gap_eV": 1.48, "growth_for_these_energies": {"chemical_potentials_from_elements_at_0_K_eV": {"Ni": -1.61, "Ag": 0.0}, "in_equilibrium_with": ["the phases into which the crystal would decompose, in its place", "elemental Ag", "solid Ag₂SeO₃ from the Materials Project", "solid Ag₂Se from the Materials Project", "solid NiSeO₃ from the Materials Project"]}, "unpaired_electrons": {"+1": 2, "0": 1}, "capture_of_a_carrier": {"charge_before": 0, "captures": "hole", "zero_phonon_line_eV": 1.37, "relaxation_energy_eV": 0.55, "mean_phonon_energy_meV": 26, "huang_rhys_factor": null, "classical_barrier_to_nonradiative_capture_eV": 0.31, "emission_peak_if_radiative_eV": 0.82, "emission_width_at_300_K_eV": 0.41}}, "ground_state": {"method": "r²SCAN", "program": "our DFT code", "energy_above_hull_meV_per_atom": 327, "magnetic_order": "none"}, "notes_on_the_results": {"notes": ["Aligned by the mean electrostatic potential, HSE06's valence-band top lies 0.63 eV below r²SCAN's, and its conduction-band bottom 0.30 eV above r²SCAN's, whose gap is 0.93 eV with the supercell's settings. Unless it is said below, a deep level stays put while those edges move, so its depth changes by that edge's shift.", "No negative state was found to be stable in the gap (though the crossing (0/−1) lies only 0.50 eV inside the conduction band).", "At a charge of +1, with two unpaired electrons and 81% of the atoms' spin on one Ni, it has 1 N at 1.92 Å and 3 O at 1.93 to 2.34 Å, where Ag had 1 N at 2.15 Å and 1 O at 2.18 Å, and lies 0.6 Å off the site. At a charge of 0, with one unpaired electron and 87% of the atoms' spin on one Ni, it has 1 N at 1.92 Å and 2 O at 1.94 to 2.03 Å, where Ag had 1 N at 2.15 Å and 1 O at 2.18 Å, and lies 0.5 Å off the site.", "At a charge of −1 it or the atoms near it can rearrange, but the best such structure that was found misses being stable by 0.50 eV where it comes nearest: it has 1 N at 1.79 Å and 1 O at 1.87 Å, where Ag had 1 N at 2.15 Å and 1 O at 2.18 Å.", "By these energies the crystal can't form from N₂ and O₂ at 1000 K and 1 bar (−1.03 eV for N and −1.10 eV for O), so, of the growths that its competing phases allow, the one that needs the least of those gases is taken, whether or not it is the best. These energies put the crystal 325 meV per atom above its competing phases of other formulas, so it is taken as level with them, which narrows the chemical potentials' range or fixes them.", "At a charge of 0 the defect can capture a hole from the valence-band top, which frees 1.37 eV. The atoms then move, by 8.3 amu^½ Å in mass-weighted distance, and give 0.55 eV to phonons, so the emission peaks at 0.82 eV. Of that relaxation, 0.15 eV is the correction for the cell's size, mostly for the ions' polarisation beyond it. The motion and its forces are only those within the cell. By the forces that set off that motion, the phonons' mean energy is 26 meV, and so the Huang–Rhys factor is 21. That makes the band 0.28 eV wide at half its height in the cold, and 0.41 eV at 300 K. The two states' parabolas cross 0.31 eV up, which is the classical barrier to capture without light. Any error in HSE06's gap passes into these energies. Stiff modes rule the phonons' mean energy, and far softer ones the atoms' motion, so that Huang–Rhys factor can't be trusted. This isn't the light of a transition within Ni's own d or f shells, which wasn't calculated. In our tests in GaN, this method's emission peaks were 0.15 to 0.9 eV too low.", "At a charge of 0 and −1 at least one starting structure didn't settle, or rearranged the whole cell, and is left out. Where Ni has a partly filled d or f shell, its levels are less sure, since r²SCAN misplaces such a shell.", "No growth is in equilibrium with so unstable a crystal. Its own atoms' chemical potentials are on average 0.33 eV higher than those that are used, and one element's may be many times that, which would shift the formation energies, but not the levels."]}, "run_times": {"this_property": ["Our DFT code, r²SCAN single point (16 atoms, 50 k-points): 12 s on 4 vCPUs (AMD EPYC).", "Our DFT code, HSE06 single point (16 atoms, 80 k-points): 56 s on 16 vCPUs (AMD EPYC).", "Our DFT code, r²SCAN single point with band energies (16 atoms, 108 k-points, bands at 4 k-points): 10 s on 4 vCPUs (AMD EPYC).", "Our DFT code, r²SCAN DFPT Γ-point phonons, permittivity and Born charges with their ground state (16 atoms, 108 k-points, further k-points of its own for the field's response): 1.9 min on 16 vCPUs (AMD EPYC).", "pydefect, finite-size charge corrections, 31 runs: 2 to 4 s each on 4 vCPUs, summing to 76 s.", "Its runs, timed or not, include those on the perfect crystal, and any on an element, but not those behind its hull of competing phases."]}}